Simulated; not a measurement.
{"formula": "Hf3Ni4P4", "space_group": "Immm", "property": "plasma frequency and Fermi velocity", "method": {"name": "r²SCAN", "program": "The DFT code and BoltzTraP2 26.3.1", "known_error": "In our tests on 28 metals, its plasma frequencies missed the measured ones by 13% in the median and were mostly too high, most of all in the magnets Fe and FeSn, at 1.7 and 2.6 times the measured."}, "notes": ["BoltzTraP2 interpolated the bands from 639 irreducible k-points. The sums over the Fermi surface are at 300 K, without spin–orbit coupling. The plasma frequency is Drude's, unscreened. All electrons are taken to have one mean free path λ, which isn't calculated. Correlations that make electrons heavier are left out."], "values": {"plasma_frequency_eV": 2.58, "rms_fermi_velocity_1e5_m_per_s": 3.32, "resistivity_times_mean_free_path_1e-16_ohm_m2": 26.5, "lowest_plasma_frequency_eV": 2.16, "highest_plasma_frequency_eV": 2.97, "resistivity_times_mean_free_path_along_best_axis_1e-16_ohm_m2": 20.2, "resistivity_times_mean_free_path_along_worst_axis_1e-16_ohm_m2": 37.8}, "structure": {"cell": {"a": 3.598, "b": 6.72, "c": 12.271}, "sites": [["Hf", "2a", 0, 0, 0], ["Hf", "4j", 0.5, 0, 0.3805], ["Ni", "8l", 0, 0.3077, 0.3238], ["P", "4h", 0, 0.2158, 0.5], ["P", "4i", 0, 0, 0.2202]], "relaxed_in": "r²SCAN", "starting_structure": "a calculated one from the Alexandria database"}, "ground_state": {"method": "r²SCAN", "program": "dft", "energy_above_hull_meV_per_atom": 86, "magnetic_order": "none"}, "notes_on_the_results": {"notes": ["The plasma frequency is 2.97 eV along b, 2.55 along a and 2.16 along c, with a root mean square of 2.58. On their own k-mesh, these sums have 0.31 states per eV and atom at the Fermi level.", "The resistivity times λ is 20.2 × 10⁻¹⁶ Ω m² along b, 26.7 along a and 37.8 along c, with a harmonic mean of 26.5."]}, "run_times": {"this_property": ["r²SCAN single point with band energies, 5 runs (11 atoms, 288 k-points): from 16 s (bands at 639 k-points) to 22 s (bands at 320 k-points) on 16 vCPUs, summing to 97 s.", "BoltzTraP2, band interpolation and Boltzmann transport, 3 runs (11 atoms): from 3 s (5 bands, 98 irreducible k-points) to 6 s (6 bands, 639 irreducible k-points) on 4 vCPUs (AMD EPYC), summing to 12 s.", "Together these used 27 vCPU-minutes."]}}